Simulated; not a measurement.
{"formula": "Li3Ce2ZrSe6", "space_group": "C2/m", "property": "electric field gradients and quadrupole couplings", "method": {"name": "r²SCAN", "program": "dft", "known_error": "In our tests on 74 crystals, none a known magnet or with a U, 83 quadrupole couplings lay typically 10% from the measured ones, but small ones can be far off, and in four salts with nearly degenerate d orbitals Fe's Mössbauer splittings were mostly 1.6 to 3 times too large."}, "notes": ["The gradients are for atoms at rest. Vzz is the tensor's principal value of largest size. A coupling is the size of eQVzz/h, for the isotope's tabulated quadrupole moment Q (Stone, IAEA, INDC(NDS)-0833, 2021). A site's number counts its element's sites in the structure's order.", "Spin–orbit coupling is left out, which can move the gradients at and beside Ce. In our tests it moved some heavy elements' by next to nothing, and Bi's in Bi₂Se₃ by over half.", "The gradients are those of the magnetic state, whose order, uneven filling of the orbitals or slight distortion can give a site a gradient or an asymmetry that the structure's symmetry forbids. Where it makes a site's atoms differ, the largest is given. An NQR line leaves out the hyperfine field of that order, which would split it.", "The remaining notes are on the crystal's structure and ground state.", "r²SCAN leaves the 4f electron of trivalent Ce at the Fermi level, which can make an insulator a metal. A partly filled 4f shell has several states in r²SCAN, and a calculation can end in one that is up to 0.1 eV per atom above the lowest.", "Beside the open 4f shell of trivalent Ce, Eu or Yb, the gap in r²SCAN usually opens at the 4f levels, and was 4 to 8 times too narrow in our tests on five oxides.", "r²SCAN can choose the wrong magnetic order, or give one to a crystal that really has none."], "caution": "The crystal's structure or ground state is in some doubt; see the notes after the results.", "structure": {"cell": {"a": 7.197, "b": 12.233, "c": 6.909, "beta": 109.32}, "sites": [["Li", "2a", 0, 0, 0], ["Li", "4g", 0, 0.3468, 0], ["Ce", "4h", 0, 0.173, 0.5], ["Zr", "2d", 0, 0.5, 0.5], ["Se", "4i", 0.2694, 0, 0.7453], ["Se", "8j", 0.2452, 0.345, 0.7593]], "relaxed_in": "r²SCAN", "starting_structure": "a calculated one from the Alexandria database"}, "values": {"sites": {"Li1": {"Vzz_1e21_V_per_m2": 0.092, "asymmetry": 0.03, "Vzz_axis": "towards a neighbouring Se", "isotope": "7Li", "quadrupole_coupling_size_MHz": 0.089, "highest_NQR_line_MHz": 0.044}, "Li2": {"Vzz_1e21_V_per_m2": -0.035, "asymmetry": 0.22, "Vzz_axis": "towards a neighbouring Se", "isotope": "7Li", "quadrupole_coupling_size_MHz": 0.034, "highest_NQR_line_MHz": 0.017}, "Ce": {"Vzz_1e21_V_per_m2": null}, "Zr": {"Vzz_1e21_V_per_m2": 5.03, "asymmetry": 0.53, "isotope": "91Zr", "quadrupole_coupling_size_MHz": 21.4, "highest_NQR_line_MHz": 6.12}, "Se1": {"Vzz_1e21_V_per_m2": 3.12, "asymmetry": 0.01}, "Se2": {"Vzz_1e21_V_per_m2": 5.27, "asymmetry": 0.59}}}, "ground_state": {"method": "r²SCAN", "program": "dft", "energy_above_hull_meV_per_atom": 40, "magnetic_order": "antiferromagnetic", "kind_of_order_is_decided_in_this_method": false}, "notes_on_the_results": {"notes": ["In 10²¹ V/m², Vzz comes out as +2.4 (asymmetry 0.26) at Ce. That isn't given as a value, since the f shell may be partly filled, and this calculation can't be relied on for which of its orbitals are filled.", "The remaining notes are on the crystal's structure and ground state.", "The magnetic order is undecided, since the lowest states are too close to rank with confidence."]}, "run_times": {"this_property": ["r²SCAN single point with electric field gradients, 2 runs (24 atoms, spin-polarised): 4.8 min (144 k-points) and 8.9 min (336 k-points) on 16 vCPUs (Intel Xeon)."]}}